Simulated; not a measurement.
{"formula": "Ag4In3Sn", "space_group": "Pmm2", "property": "electric field gradients and quadrupole couplings", "method": {"name": "r²SCAN", "program": "dft", "known_error": "In our tests on 74 crystals, 83 quadrupole couplings of various elements lay typically 10% from the measured ones, and within 25% four times in five, though small ones can be far off."}, "notes": ["The gradients are for atoms at rest. Vzz is the tensor's principal value of largest size. A coupling is the size of eQVzz/h, for the isotope's tabulated quadrupole moment Q (Stone, IAEA, INDC(NDS)-0833, 2021). A site's number counts its element's sites in the structure's order.", "Spin–orbit coupling is left out, which can move the gradients at and beside In and Sn. In our tests it moved some heavy elements' by next to nothing, and Bi's in Bi₂Se₃ by over half.", "The remaining notes are on the crystal's structure and ground state.", "r²SCAN puts grey tin, the reference for Sn, about 0.1 eV per atom too far below white tin, the metal (against the real difference in Mehl et al., arXiv:2010.07168). So a metal's formation energy can be about 0.1 eV too high for each Sn atom, as our fit to measured intermetallics also finds, with a wide scatter. That changes its energy above the hull only where elemental Sn is a competing phase."], "caution": "Some of these results are doubtful; see the notes after them.", "structure": {"cell": {"a": 3.546, "b": 4.53, "c": 10.615}, "sites": [["Ag", "1a", 0, 0, 0], ["Ag", "1b", 0, 0.5, 0.1635], ["Ag", "1c", 0.5, 0, 0.5009], ["Ag", "1d", 0.5, 0.5, 0.6611], ["In", "1a", 0, 0, 0.7301], ["In", "1b", 0, 0.5, 0.4299], ["In", "1c", 0.5, 0, 0.2345], ["Sn", "1d", 0.5, 0.5, 0.9299]], "relaxed_in": "r²SCAN", "starting_structure": "a guess, made by putting other elements into another crystal's structure, and relaxing or resizing it with learned potentials"}, "values": {"sites": {"Ag1": {"Vzz_1e21_V_per_m2": 4.54, "asymmetry": 0.23}, "Ag2": {"Vzz_1e21_V_per_m2": 5.08, "asymmetry": 0.15}, "Ag3": {"Vzz_1e21_V_per_m2": 5.37, "asymmetry": 0.1}, "Ag4": {"Vzz_1e21_V_per_m2": 5.48, "asymmetry": 0.02}, "In1": {"Vzz_1e21_V_per_m2": -2.76, "asymmetry": 0.64, "Vzz_axis": "along c (towards a neighbouring Ag)", "isotope": "115In", "quadrupole_coupling_size_MHz": 51.6, "highest_NQR_line_MHz": 8.3}, "In2": {"Vzz_1e21_V_per_m2": -3.84, "asymmetry": 0.92, "Vzz_axis": "along c (towards a neighbouring Ag)", "isotope": "115In", "quadrupole_coupling_size_MHz": 71.7, "highest_NQR_line_MHz": 11.1}, "In3": {"Vzz_1e21_V_per_m2": -3.4, "asymmetry": 0.67, "Vzz_axis": "along c (towards a neighbouring Ag)", "isotope": "115In", "quadrupole_coupling_size_MHz": 63.4, "highest_NQR_line_MHz": 10.2}, "Sn": {"Vzz_1e21_V_per_m2": 6.33, "asymmetry": 0.21}}}, "ground_state": {"method": "r²SCAN", "program": "dft", "energy_above_hull_meV_per_atom": 68, "magnetic_order": "none"}, "notes_on_the_results": {"notes": ["At In1, a coarser mesh of k-points changes the gradient by 7%.", "At In3, a coarser mesh of k-points changes the gradient by 5%.", "By Löwdin's projections, In1's p orbital along the axis of Vzz holds 0.74 electrons, and the two across it 0.69 each on average; In2's p orbital along the axis of Vzz holds 0.76 electrons, and the two across it 0.69 each on average; In3's p orbital along the axis of Vzz holds 0.75 electrons, and the two across it 0.69 each on average. These counts move charge from anions to cations, so they compare only between sites with like neighbours, and to about 0.03 electron. In our tests an imbalance of under 0.2 electron followed the gradient poorly.", "At Ag1, Ag2, Ag3, Ag4 and Sn, a coarser mesh of k-points may change the gradient by up to a quarter, or by 0.04 × 10²¹ V/m² where it is small.", "Where the asymmetry is near 1, Vzz's sign and axis say little."]}, "run_times": {"this_property": ["r²SCAN single point with electric field gradients, 2 runs (8 atoms): 18 s (1,040 k-points) and 36 s (2,376 k-points) on 16 vCPUs (AMD EPYC).", "r²SCAN single point (8 atoms, 528 k-points): 59 s on 4 vCPUs (AMD EPYC).", "Together these used 18 vCPU-minutes."]}}